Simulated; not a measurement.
{"reaction": "Si(OiPr)4 → Si(OH)(OiPr)3 + propene", "what": "Loss of an alkene from OiPr in tetraisopropoxysilane, in the gas", "ligands": {"OiPr": "isopropoxo", "OH": "hydroxo"}, "about": "Each species is calculated as one uncharged molecule in vacuum, in its lowest form found, whatever its form in a real solid, liquid or vapour. Molecules are chosen to fill series, and some have never been made.", "series": ["Loss of an alkene from OiPr in M(OiPr)4, in the gas", "Loss of an alkene from X in SiX4, in the gas", "Loss of an alkene from OiPr in Si(OiPr)Z3, in the gas"], "method": {"program": "The DFT code, in Gaussian basis sets, with all electrons and scalar relativity (X2C).", "structures": "Shapes, conformers and spins were searched with the learned potential OrbMol-v2. The lowest few of each spin were then relaxed in PBE0-D3(BJ), which also gave the harmonic vibrations. That used x2c-TZVPPall on C and H, and the energies' basis on other atoms.", "energies": "Single points on those structures, each with a search for lower electronic states, in x2c-TZVPPall (quadruple zeta from K on) with added diffuse functions, and with no counterpoise correction. Open shells are unrestricted, and so is a singlet where that lowers it. Each species has the spin that is lowest in ωB97M-V, which is the main method. ωB97M(2) is a double hybrid.", "CCSD(T)": "On restricted Hartree–Fock orbitals, in x2c-TZVPPall, plus MP2's change on going to x2c-QZVPPall with added diffuse functions. Hf to Hg instead have cc-pwCVTZ-PP and cc-pwCVQZ-PP, with core potentials. The valence is correlated, with any shells just under it, and the rest is frozen. It isn't extrapolated to a complete basis.", "thermal_terms": "An ideal gas at 1 bar, of rigid rotors with PBE0-D3(BJ)'s unscaled harmonic vibrations. The entropy of modes under about 100 cm⁻¹ is damped by Grimme's formula. Only one conformer counts, so entropies and free energies of floppy molecules are rough. All the methods share these terms, and the spin–orbit shift.", "charges_and_bond_orders": "Intrinsic charges and spin populations come from the DFT code's own form of intrinsic atomic orbitals, and bond orders are Wiberg–Mayer indices in similar orbitals.", "spin_orbit_coupling": "Only degenerate radicals' first-order lowering is counted, from their PBE0 orbitals, or for a free atom from the DFT code's built-in PBE atom."}, "check_against_measurements": "This kind of step is unchecked, as the check had no such case. On 16 measured enthalpies of reductive elimination (of H2, CH4, SiH4 or a halogen, mostly from groups 13 and 14), ωB97M-V is off by a mean of 11 kJ/mol (3.7%), and passes the marks that were set beforehand.", "check_of_the_search": "Of 139 random reactions that were searched again, with 2.5 times the effort and other random starts, 0 of 263 species and 2 of 32 saddles came out over 4 kJ/mol lower. The largest fall in a barrier was 41 kJ/mol (13%). The reaction enthalpies moved by a mean of 0.1 kJ/mol (0.04%). That leaves out 1 whose repeat hadn't ended.", "products_less_reactants": {"enthalpy_at_298_K_kJ_per_mol": {"ωB97M-V": 66.3, "PBE0-D3(BJ)": 73.0, "r²SCAN-D4": 68.1, "ωB97M(2)": 67.2, "CCSD(T)": 62.0}, "agreement": "The 5 values agree on its sign. They span 11 kJ/mol, or 17% of ωB97M-V's.", "its_parts_kJ_per_mol": {"ωB97M-V electronic energy": 77.2, "spin–orbit shift": 0.0, "PBE0-D3(BJ) zero-point energy": -13.1, "heating to 298 K": 2.2}, "PBE0-D3(BJ)_entropy_at_298_K_J_per_mol_K": 200, "ωB97M-V_Gibbs_energy_at_1_bar_kJ_per_mol": {"298 K": 7, "500 K": -37, "700 K": -80}, "D3(BJ)_dispersion's_part_of_PBE0's_value_kJ_per_mol": 16.1}, "barrier": {"path": "One step, in the reactant's spin, in which a hydrogen moves from the alkyl group's second carbon to the ligand's donor atom, whose bond to that group breaks. No other mechanism was searched, and one may be faster.", "search": "It's the lowest found in 48 tries with the learned potential OrbMol-v2, refined in PBE0-D3(BJ). Only the potential's own saddle, which lies close by, was followed downhill to both sides.", "check_against_measurements": "This kind of step is unchecked, as the check had no such case. A check on 9 measured activation energies (of β-hydride elimination from alkyls of B, Al and Ga, and of the decay of SiH4, Si2H6 and GeH4) missed its marks, as only 5 gave a saddle in PBE0. With ωB97M-V added for such saddles, 9 of the same cases give one, and ωB97M-V is off by a mean of 10 kJ/mol (6.3%), and most on Si2H6, whose saddle lies under its products. Its changes between like molecules are 83% off, and too few are clear for a verdict.", "from_the_separate_reactants_to_the_saddle_without_tunnelling": {"enthalpy_at_298_K_kJ_per_mol": {"ωB97M-V": 249.1, "PBE0-D3(BJ)": 244.3, "r²SCAN-D4": 229.2, "ωB97M(2)": 251.8, "CCSD(T)": 256.7}, "agreement": "The 5 values agree on its sign. They span 27 kJ/mol, or 11% of ωB97M-V's.", "its_parts_kJ_per_mol": {"ωB97M-V electronic energy": 269.0, "spin–orbit shift": 0.0, "PBE0-D3(BJ) zero-point energy": -20.5, "heating to 298 K": 0.6}, "PBE0-D3(BJ)_entropy_at_298_K_J_per_mol_K": 21, "ωB97M-V_Gibbs_energy_at_1_bar_kJ_per_mol": {"298 K": 243, "500 K": 239, "700 K": 234}, "D3(BJ)_dispersion's_part_of_PBE0's_value_kJ_per_mol": -0.3}, "saddle_in_PBE0-D3(BJ)": {"imaginary_wavenumber_cm⁻¹": 1589, "breaking": [{"bond": "C–H", "length_Å": 1.274, "order": 0.49}, {"bond": "O–C", "length_Å": 2.112, "order": 0.29}], "forming": [{"bond": "O–H", "length_Å": 1.412, "order": 0.25}], "moving_hydrogen's_intrinsic_charge_e": 0.34, "centre's_intrinsic_charge_e": 1.76, "atoms_Å": "Si 0.000 0.000 0.000; C -0.267 -3.540 0.435; C -0.262 -2.318 1.328; C -1.019 -2.537 2.620; O -0.865 -1.232 0.637; H 0.195 -4.392 0.938; H 0.285 -3.335 -0.483; H -1.294 -3.806 0.173; H 0.779 -2.065 1.569; H -0.588 -3.363 3.188; H -0.990 -1.638 3.237; H -2.064 -2.772 2.404; C -1.610 1.191 -3.223; C -1.738 0.275 -2.025; C -3.179 0.035 -1.625; O -1.040 0.865 -0.935; H -0.561 1.338 -3.483; H -2.048 2.166 -2.999; H -2.126 0.773 -4.090; H -1.274 -0.689 -2.269; H -3.662 0.983 -1.377; H -3.221 -0.616 -0.752; H -3.735 -0.432 -2.440; C 2.440 -0.519 -2.915; C 2.208 0.012 -1.517; C 3.437 -0.104 -0.639; O 1.139 -0.722 -0.938; H 3.251 0.021 -3.408; H 2.704 -1.578 -2.872; H 1.537 -0.418 -3.519; H 1.926 1.072 -1.587; H 3.732 -1.152 -0.550; H 4.273 0.457 -1.063; H 3.221 0.285 0.357; C 0.764 3.773 0.976; C -0.336 2.885 1.392; C -0.572 2.525 2.726; O 0.615 1.028 1.066; H 1.609 3.708 1.660; H 1.089 3.567 -0.041; H 0.377 4.799 1.013; H -1.075 2.633 0.639; H -1.567 2.200 3.003; H 0.029 2.992 3.498; H 0.036 1.506 2.261"}}, "rates": {"method": "Transition-state theory for this one path, with no tunnelling or recrossing. It's capped where the step or its reverse would outrun the collisions of hard spheres 5 Å across. It's the forward rate alone, in the high-pressure limit, so a small molecule at a reactor's pressure can be far slower, and a surface far faster. The rates aren't checked against measurements, and an error of 10 kJ/mol changes one 8-fold at 300 °C. The methods share their entropies, whose error can be tenfold too, and isn't in the spread.", "200 °C": {"log10_of_the_rate_per_s": {"ωB97M-V": -13.4, "PBE0-D3(BJ)": -12.9, "r²SCAN-D4": -11.2, "ωB97M(2)": -13.7, "CCSD(T)": -14.3}, "spread_across_methods_in_powers_of_ten": 3.0, "in_ωB97M-V": {"set_by": "the saddle", "ΔH_kJ_per_mol": 250, "log10_of_the_prefactor_of_exp(−ΔH/RT)_per_s": 14.1}}, "300 °C": {"log10_of_the_rate_per_s": {"ωB97M-V": -8.5, "PBE0-D3(BJ)": -8.1, "r²SCAN-D4": -6.7, "ωB97M(2)": -8.8, "CCSD(T)": -9.2}, "spread_across_methods_in_powers_of_ten": 2.5, "in_ωB97M-V": {"set_by": "the saddle", "ΔH_kJ_per_mol": 250, "log10_of_the_prefactor_of_exp(−ΔH/RT)_per_s": 14.2}}, "400 °C": {"log10_of_the_rate_per_s": {"ωB97M-V": -5.1, "PBE0-D3(BJ)": -4.7, "r²SCAN-D4": -3.5, "ωB97M(2)": -5.3, "CCSD(T)": -5.7}, "spread_across_methods_in_powers_of_ten": 2.1, "in_ωB97M-V": {"set_by": "the saddle", "ΔH_kJ_per_mol": 250, "log10_of_the_prefactor_of_exp(−ΔH/RT)_per_s": 14.3}}}, "species": [{"species": "Si(OiPr)4", "name": "tetraisopropoxysilane", "formula": "C12H28O4Si", "spin": "singlet", "starts_relaxed": {"by the learned potential": 48, "by DFT, until clearly higher": 2}, "in_PBE0-D3(BJ)": {"bonds_to_the_centre": [{"ligand": "OiPr", "count": 4, "distances_Å": {"Si–O": 1.626}, "bond_order": 0.77, "relaxed_force_constant_N_per_m": 497, "ligand's_intrinsic_charge_e": -0.45}], "angles_degrees": {"O–Si–O": [108, 113]}, "centre's_charge_e": {"intrinsic": 1.8, "Bader": 3.27}, "dipole_moment_D": 0.0, "highest_filled_level_eV": -7.96, "orbital_gap_eV": 7.76, "zero_point_energy_kJ_per_mol": 1042.8, "entropy_at_298_K_J_per_mol_K": 653, "strongest_harmonic_infrared_bands_[cm⁻¹,km/mol]": [[1073, 437], [1084, 650], [1152, 444], [1200, 157], [1411, 164]], "atoms_Å": "Si 0.000 0.000 0.000; C -0.275 -3.445 0.808; C -0.420 -2.140 1.561; C -1.358 -2.247 2.743; O -0.934 -1.145 0.678; H 0.123 -4.225 1.461; H 0.401 -3.320 -0.038; H -1.248 -3.770 0.433; H 0.569 -1.827 1.920; H -1.001 -2.995 3.453; H -1.438 -1.289 3.259; H -2.355 -2.538 2.404; C -1.536 1.071 -3.303; C -1.724 0.263 -2.038; C -3.168 0.205 -1.589; O -0.937 0.862 -1.011; H -0.485 1.092 -3.594; H -1.867 2.099 -3.142; H -2.115 0.645 -4.124; H -1.366 -0.760 -2.215; H -3.541 1.213 -1.398; H -3.254 -0.379 -0.672; H -3.792 -0.256 -2.357; C 2.548 -0.691 -2.728; C 2.298 -0.048 -1.382; C 3.516 -0.074 -0.484; O 1.233 -0.751 -0.747; H 3.354 -0.180 -3.257; H 2.830 -1.738 -2.595; H 1.650 -0.654 -3.345; H 1.997 0.996 -1.539; H 3.827 -1.106 -0.307; H 4.347 0.464 -0.945; H 3.288 0.391 0.475; C -0.068 3.317 1.267; C -0.155 1.927 1.860; C 0.339 1.866 3.288; O 0.638 1.034 1.079; H 0.968 3.662 1.276; H -0.426 3.311 0.237; H -0.673 4.020 1.843; H -1.202 1.595 1.832; H -0.245 2.530 3.927; H 1.386 2.173 3.334; H 0.263 0.851 3.679"}}, {"species": "Si(OH)(OiPr)3", "name": "hydroxytriisopropoxysilane", "formula": "C9H22O4Si", "spin": "singlet", "starts_relaxed": {"by the learned potential": 48, "by DFT, until clearly higher": 2}, "in_PBE0-D3(BJ)": {"bonds_to_the_centre": [{"ligand": "OH", "count": 1, "distances_Å": {"Si–O": 1.635}, "bond_order": 0.78, "relaxed_force_constant_N_per_m": 484, "ligand's_intrinsic_charge_e": -0.46}, {"ligand": "OiPr", "count": 3, "distances_Å": {"Si–O": 1.623}, "bond_order": 0.77, "relaxed_force_constant_N_per_m": 501, "ligand's_intrinsic_charge_e": -0.45}], "angles_degrees": {"O–Si–O": [107, 108, 114]}, "centre's_charge_e": {"intrinsic": 1.81, "Bader": 3.27}, "dipole_moment_D": 0.44, "highest_filled_level_eV": -8.0, "orbital_gap_eV": 7.76, "zero_point_energy_kJ_per_mol": 820.3, "entropy_at_298_K_J_per_mol_K": 588, "strongest_harmonic_infrared_bands_[cm⁻¹,km/mol]": [[855, 164], [1069, 140], [1084, 710], [1152, 304], [3133, 172]], "atoms_Å": "Si 0.000 0.000 0.000; O 0.730 1.002 1.066; H 1.361 0.600 1.662; C -3.499 -0.533 -0.134; C -2.500 -0.260 0.969; C -2.926 -0.838 2.299; O -1.244 -0.840 0.618; H -3.626 -1.610 -0.264; H -3.150 -0.106 -1.075; H -4.470 -0.097 0.108; H -2.378 0.826 1.076; H -3.883 -0.418 2.613; H -2.184 -0.622 3.068; H -3.033 -1.922 2.219; C -0.095 1.672 -3.394; C 0.178 1.872 -1.920; C -0.166 3.266 -1.445; O -0.603 0.925 -1.193; H 0.489 2.372 -3.993; H -1.154 1.835 -3.604; H 0.162 0.656 -3.699; H 1.242 1.685 -1.727; H 0.420 4.013 -1.984; H -1.226 3.468 -1.616; H 0.040 3.365 -0.379; C 0.707 -3.420 -0.629; C 0.836 -2.125 -1.401; C 1.936 -2.168 -2.438; O 1.126 -1.062 -0.493; H 0.476 -4.248 -1.302; H 1.643 -3.643 -0.113; H -0.089 -3.340 0.112; H -0.117 -1.916 -1.904; H 2.000 -1.220 -2.973; H 2.898 -2.355 -1.955; H 1.751 -2.964 -3.162"}}, {"species": "propene", "name": "propene", "formula": "C3H6", "smiles": "C=CC", "spin": "singlet"}], "run_times": ["search over shapes, conformers and spins, with the learned potential OrbMol-v2, 3 runs (9 to 45 atoms): 18 to 447 s each on 4 vCPUs (AMD EPYC).", "PBE0-D3(BJ) relaxations and vibrations, in the DFT code, 2 runs (36 to 45 atoms): 281 to 431 s each on 16 vCPUs (AMD EPYC).", "single points in four functionals, with PBE0's charges and bond orders, in the DFT code, 3 runs (36 to 45 atoms): 162 to 332 s each on 16 vCPUs (AMD EPYC).", "PBE0-D3(BJ) relaxations and vibrations, in the DFT code (9 atoms): 12 s on 4 vCPUs (AMD EPYC).", "single points in four functionals, with PBE0's charges and bond orders, in the DFT code (9 atoms): 27 s on 4 vCPUs (AMD EPYC).", "CCSD(T) in a triple-zeta basis, and MP2 in a quadruple-zeta one, in the DFT code, 3 runs (36 to 45 atoms): 62 to 206 s each on one H200.", "CCSD(T) in a triple-zeta basis, and MP2 in a quadruple-zeta one, in the DFT code (9 atoms): 7 s on 8 vCPUs (AMD EPYC).", "search for the saddle point, with the learned potential OrbMol-v2 (45 atoms): 1,911 s on 4 vCPUs (AMD EPYC).", "PBE0-D3(BJ) saddle search and vibrations, in the DFT code (45 atoms): 428 s on 16 vCPUs (AMD EPYC)."]}